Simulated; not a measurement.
{"formula": "La(CN2)Br", "space_group": "P2_1/m", "property": "effective masses", "method": {"name": "r²SCAN without spin–orbit coupling or phonons, as the bare bands' conductivity masses, averaged over each edge's carriers at 300 K", "program": "The DFT code and BoltzTraP2 26.3.1", "known_error": "We have no test on bands as narrow as its holes', whose masses depend strongly on the functional, and whose real carriers often hop as small polarons, while in our tests the electrons' masses of 12 semiconductors were 8% off HSE06's."}, "notes": ["A carrier's mass is the harmonic mean over directions.", "The distance to the next band is the least at one k-point, among the states within 0.1 eV of the edge.", "Coordinates of k are in the reciprocal axes of the conventional cell.", "The remaining notes are on the crystal's structure and ground state.", "The gap in r²SCAN is typically 20 to 30% too narrow, by our tests."], "caution": "Some of these results are doubtful; see the notes after them.", "structure": {"cell": {"a": 5.396, "b": 4.088, "c": 7.839, "beta": 99.84}, "sites": [["La", "2e", 0.177, 0.25, 0.2246], ["C", "2e", 0.3482, 0.25, 0.8634], ["N", "2e", 0.1255, 0.25, 0.8844], ["N", "2e", 0.5678, 0.25, 0.8471], ["Br", "2e", 0.7407, 0.25, 0.4527]], "relaxed_in": "r²SCAN", "starting_structure": "a calculated one, made by putting other elements into a structure from the Materials Project or the Crystallography Open Database and relaxing it with the learned potential PET-OMat"}, "values": {"electron_mass_mₑ": 2.5, "electron_masses_by_direction_mₑ": {"at 10° from a": 1.4, "at 10° from the normal to the ab plane": 3.1, "along b": 7.9}, "electron_density_of_states_mass_mₑ": 3.1, "effective_density_of_conduction_states_at_300_K_per_cm3": 1.3e+20, "conduction_bottom_at": "Γ", "distance_to_the_next_conduction_band_eV": 0.16, "hole_mass_mₑ": 5.5, "hole_masses_by_direction_mₑ": {"at 4° from a": 2.7, "along b": 6.9, "at 4° from the normal to the ab plane": 27}, "hole_density_of_states_mass_mₑ": 11, "effective_density_of_valence_states_at_300_K_per_cm3": 8.6e+20, "valence_top_at": "near k = (0.43, 0.03, −0.14)", "distance_to_the_next_valence_band_eV": 0.0}, "ground_state": {"method": "r²SCAN", "program": "dft", "energy_above_hull_meV_per_atom": 0, "magnetic_order": "none"}, "notes_on_the_results": {"notes": ["HSE06 puts the conduction bottom near k = (0, 0.09, 0), so the electrons' masses may differ from these."]}, "run_times": {"this_property": ["r²SCAN single point with band energies, 2 runs (10 atoms, 60 k-points): 5 s (bands at 1 k-point) and 9 s (bands at 87 k-points) on 4 vCPUs.", "r²SCAN single point with band energies, 4 runs (10 atoms, 60 k-points): from 5 s (bands at 307 k-points) to 9 s (bands at 255 k-points) on 16 vCPUs, summing to 28 s.", "BoltzTraP2, band interpolation and Boltzmann transport (10 atoms, 10 bands, 609 irreducible k-points): 9 s on 4 vCPUs (AMD EPYC).", "Together these used 9.0 vCPU-minutes."]}}